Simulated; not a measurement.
{"material": "amorphous P₀.₆Ho₀.₄O₂.₁ on GaN", "family": "amorphous insulators on GaN and silicon carbide", "design": {"channel": "GaN", "host": "P", "guest": "Ho", "share": 0.4, "nitrogen": 0}, "what": "one periodic stack of amorphous P₀.₆Ho₀.₄O₂.₁ and GaN(0001), with two interfaces", "formula": "Ga120Ho14H18N120O85P22", "method": "Quenched from the melt with the learned potential PET-MAD, and partly relaxed in r²SCAN (our DFT code) with the channel's inner planes held. The barriers use this stack's line-up, HSE06 edges for the channel, and dielectric-dependent PBE0 edges for the vibrating glass. The channel is two mirrored halves, whose backs are capped with hydrogen and face each other across a gap.", "check_against_measurements": {"summary": "Barriers for holes were compared with 18 photoemission values from three groups, mostly of simple oxides on GaN. A change of insulator within one group's values was 0.63 eV off, against 1.03 eV for predicting no change, but among the metal oxides alone it was hardly better than predicting no change. Barriers for electrons failed the same check (1.6 eV off, no better than no change), and oxynitrides, the interface's own dipole and the other properties are unchecked.", "properties": {"barrier for holes": {"bar": "missed, with an error in a change of 0.63 eV, where 0.5 was allowed and predicting no change gives 1.03", "least_change_taken_as_resolved": "0.65 eV"}}, "failed": {"barrier for electrons": "an error in a change of 1.63 eV, against a bar of 0.50 and 1.60 for predicting no change"}}, "known_limit": "Against 12 measured cases on GaN and SiC, ten of this method's conduction edges were within about 0.8 eV, as often high as low. MgO's was about 3 eV too low, and that of an oxide of Al and Ti 1.5 eV too high. So a change in the barrier for electrons between insulators was no better than predicting none. Where our DFT code holds a lanthanide's 4f shell in the core, it uses pslibrary's PAW files with an added f projector. That projector was set by agreement with VASP, so a repeat in VASP isn't wholly independent.", "caveats": ["The learned potential treated Ho as Y. DFT has Ho with its 4f shell in the core, so the edges leave out any 4f levels.", "By our own rule, a cell is partly crystallised if its cations' strongest Bragg peak is over half a perfect crystal's. Glassy ones have 0.15 to 0.4 of it, and some lie between.", "The hybrid's gaps of these glasses can miss those of real films by about 2 eV either way. Silica's is 9.9 eV against a measured 8.9 (Afanas'ev and Stesmans, 2000), and MgO's barriers on GaN are 2.3 eV for holes and 0.1 for electrons, against a measured 1.2 and 2.8 (Supardan and colleagues, 2019)."], "quench_ps": 13.8, "partly_crystallised": false, "strongest_bragg_peak_of_the_cations": 0.194, "barriers_ev": {"electrons": 3.225, "holes": 2.184}, "r2scan_gap_at_one_k_point_ev": 0.014, "largest_force_left_ev_angstrom": 0.071, "structure_from_learned_potential": {"lattice_angstrom": [[9.567, 5.524, 0.0], [-9.567, 5.524, 0.0], [0.0, 0.0, 46.8]], "sites_fractional": [["Ga", 0.0207, 0.5133, 0.6013], ["Ga", 0.1525, 0.8375, 0.6023], ["Ga", 0.0147, 0.0027, 0.5979], ["Ga", 0.1594, 0.3423, 0.6004], ["Ga", 0.3243, 0.6599, 0.6005], ["Ga", 0.3207, 0.1585, 0.6022], ["Ga", 0.498, 0.4927, 0.5992], ["Ga", 0.6686, 0.8321, 0.5989], ["Ga", 0.5013, 0.9951, 0.5993], ["Ga", 0.6727, 0.3306, 0.6004], ["Ga", 0.8328, 0.6659, 0.5981], ["Ga", 0.8336, 0.1677, 0.6009], ["N", 0.1736, 0.6814, 0.5848], ["N", 0.3342, 0.9984, 0.5883], ["N", 0.171, 0.1794, 0.5848], ["N", 0.3369, 0.4996, 0.5858], ["N", 0.4999, 0.8296, 0.5856], ["N", 0.5014, 0.3276, 0.5871], ["N", 0.6627, 0.6621, 0.5863], ["N", 0.84, 0.0012, 0.5878], ["N", 0.6662, 0.159, 0.5856], ["N", 0.8407, 0.501, 0.5871], ["N", 0.9921, 0.8292, 0.583], ["N", 0.9915, 0.332, 0.5854], ["Ga", 0.1675, 0.6687, 0.5444], ["Ga", 0.3328, 0.9992, 0.5456], ["Ga", 0.1684, 0.1693, 0.5441], ["Ga", 0.3334, 0.4998, 0.5445], ["Ga", 0.499, 0.8325, 0.5444], ["Ga", 0.4998, 0.3318, 0.5452], ["Ga", 0.666, 0.6658, 0.5443], ["Ga", 0.8351, 0.0009, 0.545], ["Ga", 0.6668, 0.1654, 0.5443], ["Ga", 0.8353, 0.5, 0.5451], ["Ga", 0.9998, 0.8326, 0.543], ["Ga", 0.999, 0.3333, 0.5444], ["N", 0.0, 0.5, 0.5303], ["N", 0.1667, 0.8333, 0.5303], ["N", 0.0, 0.0, 0.5303], ["N", 0.1667, 0.3333, 0.5303], ["N", 0.3333, 0.6667, 0.5303], ["N", 0.3333, 0.1667, 0.5303], ["N", 0.5, 0.5, 0.5303], ["N", 0.6667, 0.8333, 0.5303], ["N", 0.5, 0.0, 0.5303], ["N", 0.6667, 0.3333, 0.5303], ["N", 0.8333, 0.6667, 0.5303], ["N", 0.8333, 0.1667, 0.5303], ["Ga", 0.0, 0.5, 0.4885], ["Ga", 0.1667, 0.8333, 0.4885], ["Ga", 0.0, 0.0, 0.4885], ["Ga", 0.1667, 0.3333, 0.4885], ["Ga", 0.3333, 0.6667, 0.4885], ["Ga", 0.3333, 0.1667, 0.4885], ["Ga", 0.5, 0.5, 0.4885], ["Ga", 0.6667, 0.8333, 0.4885], ["Ga", 0.5, 0.0, 0.4885], ["Ga", 0.6667, 0.3333, 0.4885], ["Ga", 0.8333, 0.6667, 0.4885], ["Ga", 0.8333, 0.1667, 0.4885], ["N", 0.1667, 0.6667, 0.4748], ["N", 0.3333, 1.0, 0.4748], ["N", 0.1667, 0.1667, 0.4748], ["N", 0.3333, 0.5, 0.4748], ["N", 0.5, 0.8333, 0.4748], ["N", 0.5, 0.3333, 0.4748], ["N", 0.6667, 0.6667, 0.4748], ["N", 0.8333, 1.0, 0.4748], ["N", 0.6667, 0.1667, 0.4748], ["N", 0.8333, 0.5, 0.4748], ["N", 0.0, 0.8333, 0.4748], ["N", 1.0, 0.3333, 0.4748], ["Ga", 0.1667, 0.6667, 0.433], ["Ga", 0.3333, 1.0, 0.433], ["Ga", 0.1667, 0.1667, 0.433], ["Ga", 0.3333, 0.5, 0.433], ["Ga", 0.5, 0.8333, 0.433], ["Ga", 0.5, 0.3333, 0.433], ["Ga", 0.6667, 0.6667, 0.433], ["Ga", 0.8333, 1.0, 0.433], ["Ga", 0.6667, 0.1667, 0.433], ["Ga", 0.8333, 0.5, 0.433], ["Ga", 0.0, 0.8333, 0.433], ["Ga", 1.0, 0.3333, 0.433], ["N", 0.0, 0.5, 0.4194], ["N", 0.1667, 0.8333, 0.4194], ["N", 0.0, 0.0, 0.4194], ["N", 0.1667, 0.3333, 0.4194], ["N", 0.3333, 0.6667, 0.4194], ["N", 0.3333, 0.1667, 0.4194], ["N", 0.5, 0.5, 0.4194], ["N", 0.6667, 0.8333, 0.4194], ["N", 0.5, 0.0, 0.4194], ["N", 0.6667, 0.3333, 0.4194], ["N", 0.8333, 0.6667, 0.4194], ["N", 0.8333, 0.1667, 0.4194], ["Ga", 0.0, 0.5, 0.3775], ["Ga", 0.1667, 0.8333, 0.3775], ["Ga", 0.0, 0.0, 0.3775], ["Ga", 0.1667, 0.3333, 0.3775], ["Ga", 0.3333, 0.6667, 0.3775], ["Ga", 0.3333, 0.1667, 0.3775], ["Ga", 0.5, 0.5, 0.3775], ["Ga", 0.6667, 0.8333, 0.3775], ["Ga", 0.5, 0.0, 0.3775], ["Ga", 0.6667, 0.3333, 0.3775], ["Ga", 0.8333, 0.6667, 0.3775], ["Ga", 0.8333, 0.1667, 0.3775], ["N", 0.1667, 0.6667, 0.3639], ["N", 0.3333, 1.0, 0.3639], ["N", 0.1667, 0.1667, 0.3639], ["N", 0.3333, 0.5, 0.3639], ["N", 0.5, 0.8333, 0.3639], ["N", 0.5, 0.3333, 0.3639], ["N", 0.6667, 0.6667, 0.3639], ["N", 0.8333, 1.0, 0.3639], ["N", 0.6667, 0.1667, 0.3639], ["N", 0.8333, 0.5, 0.3639], ["N", 0.0, 0.8333, 0.3639], ["N", 1.0, 0.3333, 0.3639], ["H", 0.3333, 1.0, 0.3421], ["H", 0.1667, 0.1667, 0.3421], ["H", 0.3333, 0.5, 0.3421], ["H", 0.5, 0.8333, 0.3421], ["H", 0.6667, 0.6667, 0.3421], ["H", 0.6667, 0.1667, 0.3421], ["H", 0.8333, 0.5, 0.3421], ["H", 0.0, 0.8333, 0.3421], ["H", 1.0, 0.3333, 0.3421], ["Ga", 0.0039, 0.5021, 0.0009], ["Ga", 0.1672, 0.8344, 0.0007], ["Ga", 0.0014, 0.9985, 0.0013], ["Ga", 0.1669, 0.3346, 0.0001], ["Ga", 0.3362, 0.666, 0.0015], ["Ga", 0.3333, 0.1654, 0.9995], ["Ga", 0.504, 0.4912, 0.998], ["Ga", 0.6654, 0.837, 0.9986], ["Ga", 0.4954, 0.9996, 0.9979], ["Ga", 0.6735, 0.329, 0.9978], ["Ga", 0.8379, 0.67, 0.9997], ["Ga", 0.8345, 0.1671, 0.0004], ["N", 0.1702, 0.6697, 0.0147], ["N", 0.3293, 0.0008, 0.0145], ["N", 0.1662, 0.1684, 0.0137], ["N", 0.3405, 0.4975, 0.0135], ["N", 0.4995, 0.8346, 0.0136], ["N", 0.5065, 0.3286, 0.0133], ["N", 0.6657, 0.6666, 0.0111], ["N", 0.8339, 0.9995, 0.0133], ["N", 0.6659, 0.1625, 0.0136], ["N", 0.8347, 0.5013, 0.0128], ["N", 0.0002, 0.8324, 0.0156], ["N", 0.0004, 0.3339, 0.0147], ["Ga", 0.1671, 0.6675, 0.0557], ["Ga", 0.333, 0.0004, 0.0553], ["Ga", 0.1669, 0.167, 0.0552], ["Ga", 0.3347, 0.4992, 0.055], ["Ga", 0.5001, 0.8344, 0.055], ["Ga", 0.5012, 0.3322, 0.0548], ["Ga", 0.6663, 0.6667, 0.0542], ["Ga", 0.8334, 1.0, 0.0551], ["Ga", 0.6659, 0.1661, 0.0548], ["Ga", 0.8332, 0.4998, 0.0548], ["Ga", 0.0003, 0.8331, 0.056], ["Ga", 0.0002, 0.3334, 0.0556], ["N", 0.0, 0.5, 0.0692], ["N", 0.1667, 0.8333, 0.0692], ["N", 0.0, 0.0, 0.0692], ["N", 0.1667, 0.3333, 0.0692], ["N", 0.3333, 0.6667, 0.0692], ["N", 0.3333, 0.1667, 0.0692], ["N", 0.5, 0.5, 0.0692], ["N", 0.6667, 0.8333, 0.0692], ["N", 0.5, 0.0, 0.0692], ["N", 0.6667, 0.3333, 0.0692], ["N", 0.8333, 0.6667, 0.0692], ["N", 0.8333, 0.1667, 0.0692], ["Ga", 0.0, 0.5, 0.111], ["Ga", 0.1667, 0.8333, 0.111], ["Ga", 0.0, 0.0, 0.111], ["Ga", 0.1667, 0.3333, 0.111], ["Ga", 0.3333, 0.6667, 0.111], ["Ga", 0.3333, 0.1667, 0.111], ["Ga", 0.5, 0.5, 0.111], ["Ga", 0.6667, 0.8333, 0.111], ["Ga", 0.5, 0.0, 0.111], ["Ga", 0.6667, 0.3333, 0.111], ["Ga", 0.8333, 0.6667, 0.111], ["Ga", 0.8333, 0.1667, 0.111], ["N", 0.1667, 0.6667, 0.1247], ["N", 0.3333, 1.0, 0.1247], ["N", 0.1667, 0.1667, 0.1247], ["N", 0.3333, 0.5, 0.1247], ["N", 0.5, 0.8333, 0.1247], ["N", 0.5, 0.3333, 0.1247], ["N", 0.6667, 0.6667, 0.1247], ["N", 0.8333, 1.0, 0.1247], ["N", 0.6667, 0.1667, 0.1247], ["N", 0.8333, 0.5, 0.1247], ["N", 0.0, 0.8333, 0.1247], ["N", 1.0, 0.3333, 0.1247], ["Ga", 0.1667, 0.6667, 0.1665], ["Ga", 0.3333, 1.0, 0.1665], ["Ga", 0.1667, 0.1667, 0.1665], ["Ga", 0.3333, 0.5, 0.1665], ["Ga", 0.5, 0.8333, 0.1665], ["Ga", 0.5, 0.3333, 0.1665], ["Ga", 0.6667, 0.6667, 0.1665], ["Ga", 0.8333, 1.0, 0.1665], ["Ga", 0.6667, 0.1667, 0.1665], ["Ga", 0.8333, 0.5, 0.1665], ["Ga", 0.0, 0.8333, 0.1665], ["Ga", 1.0, 0.3333, 0.1665], ["N", 0.0, 0.5, 0.1802], ["N", 0.1667, 0.8333, 0.1802], ["N", 0.0, 0.0, 0.1802], ["N", 0.1667, 0.3333, 0.1802], ["N", 0.3333, 0.6667, 0.1802], ["N", 0.3333, 0.1667, 0.1802], ["N", 0.5, 0.5, 0.1802], ["N", 0.6667, 0.8333, 0.1802], ["N", 0.5, 0.0, 0.1802], ["N", 0.6667, 0.3333, 0.1802], ["N", 0.8333, 0.6667, 0.1802], ["N", 0.8333, 0.1667, 0.1802], ["Ga", 0.0, 0.5, 0.222], ["Ga", 0.1667, 0.8333, 0.222], ["Ga", 0.0, 0.0, 0.222], ["Ga", 0.1667, 0.3333, 0.222], ["Ga", 0.3333, 0.6667, 0.222], ["Ga", 0.3333, 0.1667, 0.222], ["Ga", 0.5, 0.5, 0.222], ["Ga", 0.6667, 0.8333, 0.222], ["Ga", 0.5, 0.0, 0.222], ["Ga", 0.6667, 0.3333, 0.222], ["Ga", 0.8333, 0.6667, 0.222], ["Ga", 0.8333, 0.1667, 0.222], ["N", 0.1667, 0.6667, 0.2357], ["N", 0.3333, 1.0, 0.2357], ["N", 0.1667, 0.1667, 0.2357], ["N", 0.3333, 0.5, 0.2357], ["N", 0.5, 0.8333, 0.2357], ["N", 0.5, 0.3333, 0.2357], ["N", 0.6667, 0.6667, 0.2357], ["N", 0.8333, 1.0, 0.2357], ["N", 0.6667, 0.1667, 0.2357], ["N", 0.8333, 0.5, 0.2357], ["N", 0.0, 0.8333, 0.2357], ["N", 1.0, 0.3333, 0.2357], ["H", 0.3333, 1.0, 0.2575], ["H", 0.1667, 0.1667, 0.2575], ["H", 0.3333, 0.5, 0.2575], ["H", 0.5, 0.8333, 0.2575], ["H", 0.6667, 0.6667, 0.2575], ["H", 0.6667, 0.1667, 0.2575], ["H", 0.8333, 0.5, 0.2575], ["H", 0.0, 0.8333, 0.2575], ["H", 1.0, 0.3333, 0.2575], ["O", 0.587, 0.6349, 0.8723], ["O", 0.9777, 0.1064, 0.6795], ["P", 0.1897, 0.455, 0.8529], ["O", 0.4938, 0.8808, 0.8363], ["O", 0.1355, 0.9933, 0.6255], ["P", 0.4759, 0.5933, 0.7525], ["P", 0.0393, 0.0092, 0.8415], ["O", 0.9944, 0.075, 0.8182], ["O", 0.5556, 0.3485, 0.676], ["O", 0.4157, 0.584, 0.7235], ["P", 0.1738, 0.5126, 0.9508], ["O", 0.3033, 0.2112, 0.7563], ["O", 0.5323, 0.4443, 0.9601], ["O", 0.0044, 0.9724, 0.9627], ["P", 0.5684, 0.0446, 0.8373], ["P", 0.5859, 0.5446, 0.8468], ["Ho", 0.2912, 0.0553, 0.7906], ["Ho", 0.3741, 0.7753, 0.7225], ["O", 0.7333, 0.3368, 0.96], ["O", 0.5259, 0.9768, 0.6414], ["O", 0.1628, 0.5037, 0.6251], ["O", 0.4952, 0.8344, 0.917], ["O", 0.5425, 0.5951, 0.8209], ["O", 0.3158, 0.6365, 0.9627], ["O", 0.1386, 0.2943, 0.7737], ["O", 0.0309, 0.3523, 0.8547], ["Ho", 0.6295, 0.1863, 0.6722], ["O", 0.3036, 0.2548, 0.8064], ["P", 0.6319, 0.8487, 0.9297], ["O", 0.0017, 0.6599, 0.7745], ["O", 0.2539, 0.6151, 0.8618], ["O", 0.4933, 0.7227, 0.7679], ["O", 0.2348, 0.6305, 0.6932], ["O", 0.8318, 0.6984, 0.6369], ["P", 0.533, 0.843, 0.6521], ["O", 0.7031, 0.3039, 0.6365], ["O", 0.709, 0.2749, 0.7594], ["O", 0.3143, 0.2119, 0.9622], ["O", 0.7554, 0.1941, 0.7116], ["O", 0.0628, 0.7072, 0.6337], ["O", 0.7441, 0.5819, 0.8413], ["P", 0.6085, 0.3317, 0.7507], ["O", 0.7242, 0.4716, 0.7301], ["P", 0.7932, 0.2624, 0.9414], ["Ho", 0.2743, 0.5031, 0.6645], ["Ho", 0.9638, 0.2464, 0.8028], ["O", 0.3935, 0.4652, 0.7725], ["O", 0.213, 0.6314, 0.7621], ["O", 0.0514, 0.5264, 0.9628], ["O", 0.5783, 0.0883, 0.8692], ["P", 0.424, 0.3208, 0.9414], ["O", 0.7909, 0.3937, 0.8596], ["O", 0.2055, 0.7252, 0.8089], ["O", 0.5049, 0.3907, 0.8541], ["P", 0.0295, 0.771, 0.7501], ["O", 0.6625, 0.8499, 0.6385], ["O", 0.1109, 0.2465, 0.6383], ["O", 0.4009, 0.7118, 0.6396], ["Ho", 0.1986, 0.8141, 0.8545], ["O", 0.0056, 0.8481, 0.9183], ["O", 0.8535, 0.1739, 0.6424], ["O", 0.8431, 0.1558, 0.7612], ["O", 0.8499, 0.1918, 0.9618], ["P", 0.8339, 0.5451, 0.864], ["O", 0.1629, 0.3751, 0.962], ["Ho", 0.3983, 0.589, 0.9025], ["P", 0.1117, 0.6143, 0.7859], ["O", 0.0974, 0.912, 0.7631], ["O", 0.2323, 0.4637, 0.8215], ["O", 0.0367, 0.3584, 0.6758], ["O", 0.1374, 0.955, 0.8283], ["O", 0.7251, 0.1201, 0.8283], ["O", 0.1245, 0.1173, 0.8644], ["O", 0.5218, 0.2249, 0.7245], ["P", 0.3918, 0.0671, 0.7216], ["O", 0.1392, 0.842, 0.9617], ["O", 0.5299, 0.8299, 0.684], ["O", 0.7589, 0.9451, 0.9114], ["O", 0.4705, 0.0784, 0.8194], ["O", 0.8733, 0.7091, 0.9612], ["O", 0.3676, 0.2011, 0.6422], ["P", 0.0074, 0.8428, 0.9503], ["O", 0.9141, 0.8856, 0.8556], ["O", 0.8733, 0.7288, 0.7414], ["O", 0.6263, 0.6071, 0.752], ["O", 0.9858, 0.647, 0.8566], ["Ho", 0.1492, 0.0638, 0.6703], ["O", 0.2724, 0.4083, 0.8719], ["P", 0.952, 0.7073, 0.6554], ["O", 0.4628, 0.4668, 0.6401], ["Ho", 0.0196, 0.5285, 0.7022], ["O", 0.7954, 0.5749, 0.8931], ["O", 0.3591, 0.3769, 0.9198], ["O", 0.9004, 0.5747, 0.6732], ["Ho", 0.335, 0.2259, 0.879], ["O", 0.0176, 0.8364, 0.6741], ["Ho", 0.8081, 0.7805, 0.8946], ["P", 0.8209, 0.2476, 0.7408], ["O", 0.4485, 0.9995, 0.7008], ["O", 0.4727, 0.2423, 0.9214], ["O", 0.6515, 0.8901, 0.9616], ["Ho", 0.4538, 0.0213, 0.9174], ["O", 0.2981, 0.9908, 0.8833], ["O", 0.2698, 0.0688, 0.7082], ["O", 0.7021, 0.6563, 0.6995], ["O", 0.3148, 0.3271, 0.6795], ["Ho", 0.4029, 0.6809, 0.8131], ["P", 0.7302, 0.6179, 0.7271], ["P", 0.2754, 0.2985, 0.7773], ["O", 0.1889, 0.5271, 0.919], ["Ho", 0.8113, 0.2308, 0.8788], ["O", 0.9021, 0.3527, 0.9193], ["P", 0.9889, 0.2193, 0.6596], ["P", 0.4343, 0.3406, 0.6603], ["O", 0.3729, 0.9923, 0.7503], ["O", 0.6119, 0.7001, 0.9269], ["O", 0.0979, 0.7409, 0.7254], ["O", 0.9479, 0.3923, 0.7383], ["O", 0.0158, 0.4712, 0.7975], ["O", 0.4558, 0.0169, 0.9622], ["O", 0.6809, 0.1507, 0.9214]]}, "structure_after_r2scan": {"lattice_angstrom": [[9.567, 5.524, 0.0], [-9.567, 5.524, 0.0], [0.0, 0.0, 46.8]], "sites_fractional": [["Ga", 0.0239, 0.5187, 0.6026], ["Ga", 0.1522, 0.8382, 0.6023], ["Ga", 0.015, 0.0032, 0.5977], ["Ga", 0.1604, 0.3444, 0.6014], ["Ga", 0.3258, 0.6601, 0.6011], ["Ga", 0.3231, 0.1612, 0.6018], ["Ga", 0.4979, 0.4944, 0.5992], ["Ga", 0.6693, 0.8337, 0.5992], ["Ga", 0.5012, 0.996, 0.5998], ["Ga", 0.6708, 0.3316, 0.5995], ["Ga", 0.8321, 0.6648, 0.5987], ["Ga", 0.8365, 0.17, 0.6012], ["N", 0.1759, 0.6822, 0.5848], ["N", 0.3347, 0.9996, 0.5884], ["N", 0.1714, 0.1799, 0.5849], ["N", 0.3367, 0.4998, 0.5857], ["N", 0.5007, 0.8307, 0.5859], ["N", 0.5004, 0.3288, 0.5866], ["N", 0.6633, 0.6636, 0.5866], ["N", 0.8405, 0.0025, 0.588], ["N", 0.6677, 0.1592, 0.586], ["N", 0.8401, 0.4996, 0.5873], ["N", 0.9905, 0.8274, 0.583], ["N", 0.9932, 0.3348, 0.5857], ["Ga", 0.1678, 0.6687, 0.5444], ["Ga", 0.3327, 0.9991, 0.5455], ["Ga", 0.1684, 0.1696, 0.5441], ["Ga", 0.3332, 0.4998, 0.5444], ["Ga", 0.499, 0.8323, 0.5445], ["Ga", 0.4995, 0.3322, 0.5448], ["Ga", 0.6661, 0.6661, 0.5444], ["Ga", 0.8349, 0.001, 0.5449], ["Ga", 0.6668, 0.1657, 0.5442], ["Ga", 0.8357, 0.5002, 0.5451], ["Ga", 0.9995, 0.8321, 0.543], ["Ga", 0.9994, 0.3339, 0.5446], ["N", 0.0, 0.5, 0.5303], ["N", 0.1667, 0.8333, 0.5303], ["N", 0.0, 0.0, 0.5303], ["N", 0.1667, 0.3333, 0.5303], ["N", 0.3333, 0.6667, 0.5303], ["N", 0.3333, 0.1667, 0.5303], ["N", 0.5, 0.5, 0.5303], ["N", 0.6667, 0.8333, 0.5303], ["N", 0.5, 0.0, 0.5303], ["N", 0.6667, 0.3333, 0.5303], ["N", 0.8333, 0.6667, 0.5303], ["N", 0.8333, 0.1667, 0.5303], ["Ga", 0.0, 0.5, 0.4885], ["Ga", 0.1667, 0.8333, 0.4885], ["Ga", 0.0, 0.0, 0.4885], ["Ga", 0.1667, 0.3333, 0.4885], ["Ga", 0.3333, 0.6667, 0.4885], ["Ga", 0.3333, 0.1667, 0.4885], ["Ga", 0.5, 0.5, 0.4885], ["Ga", 0.6667, 0.8333, 0.4885], ["Ga", 0.5, 0.0, 0.4885], ["Ga", 0.6667, 0.3333, 0.4885], ["Ga", 0.8333, 0.6667, 0.4885], ["Ga", 0.8333, 0.1667, 0.4885], ["N", 0.1667, 0.6667, 0.4748], ["N", 0.3333, 1.0, 0.4748], ["N", 0.1667, 0.1667, 0.4748], ["N", 0.3333, 0.5, 0.4748], ["N", 0.5, 0.8333, 0.4748], ["N", 0.5, 0.3333, 0.4748], ["N", 0.6667, 0.6667, 0.4748], ["N", 0.8333, 1.0, 0.4748], ["N", 0.6667, 0.1667, 0.4748], ["N", 0.8333, 0.5, 0.4748], ["N", 0.0, 0.8333, 0.4748], ["N", 1.0, 0.3333, 0.4748], ["Ga", 0.1667, 0.6667, 0.433], ["Ga", 0.3333, 1.0, 0.433], ["Ga", 0.1667, 0.1667, 0.433], ["Ga", 0.3333, 0.5, 0.433], ["Ga", 0.5, 0.8333, 0.433], ["Ga", 0.5, 0.3333, 0.433], ["Ga", 0.6667, 0.6667, 0.433], ["Ga", 0.8333, 1.0, 0.433], ["Ga", 0.6667, 0.1667, 0.433], ["Ga", 0.8333, 0.5, 0.433], ["Ga", 0.0, 0.8333, 0.433], ["Ga", 1.0, 0.3333, 0.433], ["N", 0.0, 0.5, 0.4194], ["N", 0.1667, 0.8333, 0.4194], ["N", 0.0, 0.0, 0.4194], ["N", 0.1667, 0.3333, 0.4194], ["N", 0.3333, 0.6667, 0.4194], ["N", 0.3333, 0.1667, 0.4194], ["N", 0.5, 0.5, 0.4194], ["N", 0.6667, 0.8333, 0.4194], ["N", 0.5, 0.0, 0.4194], ["N", 0.6667, 0.3333, 0.4194], ["N", 0.8333, 0.6667, 0.4194], ["N", 0.8333, 0.1667, 0.4194], ["Ga", 0.0, 0.5, 0.3775], ["Ga", 0.1667, 0.8333, 0.3775], ["Ga", 0.0, 0.0, 0.3775], ["Ga", 0.1667, 0.3333, 0.3775], ["Ga", 0.3333, 0.6667, 0.3775], ["Ga", 0.3333, 0.1667, 0.3775], ["Ga", 0.5, 0.5, 0.3775], ["Ga", 0.6667, 0.8333, 0.3775], ["Ga", 0.5, 0.0, 0.3775], ["Ga", 0.6667, 0.3333, 0.3775], ["Ga", 0.8333, 0.6667, 0.3775], ["Ga", 0.8333, 0.1667, 0.3775], ["N", 0.1667, 0.6667, 0.3639], ["N", 0.3333, 1.0, 0.3639], ["N", 0.1667, 0.1667, 0.3639], ["N", 0.3333, 0.5, 0.3639], ["N", 0.5, 0.8333, 0.3639], ["N", 0.5, 0.3333, 0.3639], ["N", 0.6667, 0.6667, 0.3639], ["N", 0.8333, 1.0, 0.3639], ["N", 0.6667, 0.1667, 0.3639], ["N", 0.8333, 0.5, 0.3639], ["N", 0.0, 0.8333, 0.3639], ["N", 1.0, 0.3333, 0.3639], ["H", 0.3333, 1.0, 0.3421], ["H", 0.1667, 0.1667, 0.3421], ["H", 0.3333, 0.5, 0.3421], ["H", 0.5, 0.8333, 0.3421], ["H", 0.6667, 0.6667, 0.3421], ["H", 0.6667, 0.1667, 0.3421], ["H", 0.8333, 0.5, 0.3421], ["H", 0.0, 0.8333, 0.3421], ["H", 1.0, 0.3333, 0.3421], ["Ga", 0.0029, 0.5032, 0.001], ["Ga", 0.1647, 0.8351, 0.0003], ["Ga", 0.9994, 0.9993, 0.0014], ["Ga", 0.1652, 0.3354, 0.0002], ["Ga", 0.3343, 0.6663, 0.0014], ["Ga", 0.3312, 0.1685, 0.9996], ["Ga", 0.5025, 0.4923, 0.9981], ["Ga", 0.6633, 0.8378, 0.9986], ["Ga", 0.495, 0.0004, 0.9983], ["Ga", 0.6721, 0.3306, 0.9981], ["Ga", 0.836, 0.6706, 0.9998], ["Ga", 0.8331, 0.1685, 0.0], ["N", 0.169, 0.6712, 0.0144], ["N", 0.3279, 0.0022, 0.0138], ["N", 0.1644, 0.1689, 0.0137], ["N", 0.339, 0.4982, 0.0133], ["N", 0.4978, 0.8352, 0.0135], ["N", 0.5049, 0.3298, 0.0131], ["N", 0.6642, 0.6674, 0.011], ["N", 0.8317, 0.0005, 0.013], ["N", 0.6645, 0.1636, 0.0135], ["N", 0.8337, 0.5017, 0.0127], ["N", 0.999, 0.8334, 0.0155], ["N", 0.9988, 0.3345, 0.0145], ["Ga", 0.167, 0.6678, 0.0557], ["Ga", 0.333, 0.0003, 0.0553], ["Ga", 0.1665, 0.1672, 0.0553], ["Ga", 0.3345, 0.4994, 0.0551], ["Ga", 0.4998, 0.8342, 0.0551], ["Ga", 0.5011, 0.3327, 0.0549], ["Ga", 0.6659, 0.6668, 0.0543], ["Ga", 0.833, 0.0002, 0.055], ["Ga", 0.666, 0.1663, 0.0549], ["Ga", 0.8331, 0.5, 0.0549], ["Ga", 0.0002, 0.8332, 0.0561], ["Ga", 0.9998, 0.3333, 0.0556], ["N", 0.0, 0.5, 0.0692], ["N", 0.1667, 0.8333, 0.0692], ["N", 0.0, 0.0, 0.0692], ["N", 0.1667, 0.3333, 0.0692], ["N", 0.3333, 0.6667, 0.0692], ["N", 0.3333, 0.1667, 0.0692], ["N", 0.5, 0.5, 0.0692], ["N", 0.6667, 0.8333, 0.0692], ["N", 0.5, 0.0, 0.0692], ["N", 0.6667, 0.3333, 0.0692], ["N", 0.8333, 0.6667, 0.0692], ["N", 0.8333, 0.1667, 0.0692], ["Ga", 0.0, 0.5, 0.111], ["Ga", 0.1667, 0.8333, 0.111], ["Ga", 0.0, 0.0, 0.111], ["Ga", 0.1667, 0.3333, 0.111], ["Ga", 0.3333, 0.6667, 0.111], ["Ga", 0.3333, 0.1667, 0.111], ["Ga", 0.5, 0.5, 0.111], ["Ga", 0.6667, 0.8333, 0.111], ["Ga", 0.5, 0.0, 0.111], ["Ga", 0.6667, 0.3333, 0.111], ["Ga", 0.8333, 0.6667, 0.111], ["Ga", 0.8333, 0.1667, 0.111], ["N", 0.1667, 0.6667, 0.1247], ["N", 0.3333, 1.0, 0.1247], ["N", 0.1667, 0.1667, 0.1247], ["N", 0.3333, 0.5, 0.1247], ["N", 0.5, 0.8333, 0.1247], ["N", 0.5, 0.3333, 0.1247], ["N", 0.6667, 0.6667, 0.1247], ["N", 0.8333, 1.0, 0.1247], ["N", 0.6667, 0.1667, 0.1247], ["N", 0.8333, 0.5, 0.1247], ["N", 0.0, 0.8333, 0.1247], ["N", 1.0, 0.3333, 0.1247], ["Ga", 0.1667, 0.6667, 0.1665], ["Ga", 0.3333, 1.0, 0.1665], ["Ga", 0.1667, 0.1667, 0.1665], ["Ga", 0.3333, 0.5, 0.1665], ["Ga", 0.5, 0.8333, 0.1665], ["Ga", 0.5, 0.3333, 0.1665], ["Ga", 0.6667, 0.6667, 0.1665], ["Ga", 0.8333, 1.0, 0.1665], ["Ga", 0.6667, 0.1667, 0.1665], ["Ga", 0.8333, 0.5, 0.1665], ["Ga", 0.0, 0.8333, 0.1665], ["Ga", 1.0, 0.3333, 0.1665], ["N", 0.0, 0.5, 0.1802], ["N", 0.1667, 0.8333, 0.1802], ["N", 0.0, 0.0, 0.1802], ["N", 0.1667, 0.3333, 0.1802], ["N", 0.3333, 0.6667, 0.1802], ["N", 0.3333, 0.1667, 0.1802], ["N", 0.5, 0.5, 0.1802], ["N", 0.6667, 0.8333, 0.1802], ["N", 0.5, 0.0, 0.1802], ["N", 0.6667, 0.3333, 0.1802], ["N", 0.8333, 0.6667, 0.1802], ["N", 0.8333, 0.1667, 0.1802], ["Ga", 0.0, 0.5, 0.222], ["Ga", 0.1667, 0.8333, 0.222], ["Ga", 0.0, 0.0, 0.222], ["Ga", 0.1667, 0.3333, 0.222], ["Ga", 0.3333, 0.6667, 0.222], ["Ga", 0.3333, 0.1667, 0.222], ["Ga", 0.5, 0.5, 0.222], ["Ga", 0.6667, 0.8333, 0.222], ["Ga", 0.5, 0.0, 0.222], ["Ga", 0.6667, 0.3333, 0.222], ["Ga", 0.8333, 0.6667, 0.222], ["Ga", 0.8333, 0.1667, 0.222], ["N", 0.1667, 0.6667, 0.2357], ["N", 0.3333, 1.0, 0.2357], ["N", 0.1667, 0.1667, 0.2357], ["N", 0.3333, 0.5, 0.2357], ["N", 0.5, 0.8333, 0.2357], ["N", 0.5, 0.3333, 0.2357], ["N", 0.6667, 0.6667, 0.2357], ["N", 0.8333, 1.0, 0.2357], ["N", 0.6667, 0.1667, 0.2357], ["N", 0.8333, 0.5, 0.2357], ["N", 0.0, 0.8333, 0.2357], ["N", 1.0, 0.3333, 0.2357], ["H", 0.3333, 1.0, 0.2575], ["H", 0.1667, 0.1667, 0.2575], ["H", 0.3333, 0.5, 0.2575], ["H", 0.5, 0.8333, 0.2575], ["H", 0.6667, 0.6667, 0.2575], ["H", 0.6667, 0.1667, 0.2575], ["H", 0.8333, 0.5, 0.2575], ["H", 0.0, 0.8333, 0.2575], ["H", 1.0, 0.3333, 0.2575], ["O", 0.5774, 0.6314, 0.8708], ["O", 0.9656, 0.1038, 0.6789], ["P", 0.178, 0.4487, 0.8526], ["O", 0.4752, 0.8723, 0.837], ["O", 0.1304, 0.9871, 0.6254], ["P", 0.4398, 0.5796, 0.7518], ["P", 0.0309, 0.0015, 0.8426], ["O", 0.9811, 0.0697, 0.8209], ["O", 0.5482, 0.3434, 0.6751], ["O", 0.3947, 0.5782, 0.7216], ["P", 0.1697, 0.5106, 0.9509], ["O", 0.2859, 0.2067, 0.7562], ["O", 0.5254, 0.4429, 0.9595], ["O", 0.9982, 0.9726, 0.9626], ["P", 0.5509, 0.0364, 0.8373], ["P", 0.579, 0.5404, 0.8456], ["Ho", 0.2767, 0.0522, 0.7905], ["Ho", 0.3804, 0.7866, 0.7215], ["O", 0.7197, 0.3317, 0.9594], ["O", 0.5247, 0.9792, 0.642], ["O", 0.1672, 0.504, 0.6258], ["O", 0.4861, 0.8332, 0.9164], ["O", 0.534, 0.5855, 0.8191], ["O", 0.3111, 0.6355, 0.9625], ["O", 0.1043, 0.2657, 0.7742], ["O", 0.0195, 0.3472, 0.8547], ["Ho", 0.6158, 0.1777, 0.6743], ["O", 0.2831, 0.2465, 0.8063], ["P", 0.622, 0.845, 0.9293], ["O", 0.9846, 0.6547, 0.7788], ["O", 0.245, 0.61, 0.8612], ["O", 0.457, 0.711, 0.7668], ["O", 0.2304, 0.6487, 0.6934], ["O", 0.8263, 0.6781, 0.638], ["P", 0.5331, 0.8461, 0.6526], ["O", 0.6721, 0.2903, 0.6362], ["O", 0.6907, 0.2603, 0.7593], ["O", 0.3093, 0.2101, 0.9618], ["O", 0.7268, 0.1633, 0.7126], ["O", 0.0586, 0.6957, 0.6324], ["O", 0.7373, 0.5784, 0.8402], ["P", 0.5904, 0.3199, 0.7528], ["O", 0.706, 0.4666, 0.7344], ["P", 0.7814, 0.2593, 0.9409], ["Ho", 0.2684, 0.5117, 0.6671], ["Ho", 0.9377, 0.2289, 0.8031], ["O", 0.3468, 0.4553, 0.7716], ["O", 0.1697, 0.6216, 0.7541], ["O", 0.0458, 0.5225, 0.9625], ["O", 0.5647, 0.0846, 0.8691], ["P", 0.4173, 0.3196, 0.9411], ["O", 0.7858, 0.3924, 0.8583], ["O", 0.2065, 0.7087, 0.8047], ["O", 0.4975, 0.3867, 0.8534], ["P", 0.9921, 0.7645, 0.7558], ["O", 0.6627, 0.854, 0.639], ["O", 0.1003, 0.2393, 0.6381], ["O", 0.4014, 0.7139, 0.6406], ["Ho", 0.1956, 0.8064, 0.8516], ["O", 0.9953, 0.8476, 0.9182], ["O", 0.8506, 0.1886, 0.6427], ["O", 0.8172, 0.1356, 0.7624], ["O", 0.8398, 0.19, 0.961], ["P", 0.8304, 0.5447, 0.8625], ["O", 0.1597, 0.3734, 0.9618], ["Ho", 0.39, 0.5882, 0.9018], ["P", 0.0965, 0.6025, 0.783], ["O", 0.0729, 0.9075, 0.7678], ["O", 0.2235, 0.4577, 0.8215], ["O", 0.0388, 0.362, 0.6768], ["O", 0.1279, 0.9484, 0.8284], ["O", 0.7063, 0.1104, 0.8277], ["O", 0.1203, 0.1078, 0.8655], ["O", 0.506, 0.2225, 0.7246], ["P", 0.3735, 0.0664, 0.721], ["O", 0.135, 0.8445, 0.961], ["O", 0.5313, 0.8381, 0.6847], ["O", 0.7495, 0.9398, 0.9111], ["O", 0.4511, 0.0672, 0.8195], ["O", 0.8689, 0.7086, 0.9612], ["O", 0.3533, 0.2014, 0.6422], ["P", 0.0012, 0.8435, 0.9502], ["O", 0.9068, 0.8771, 0.8568], ["O", 0.8295, 0.7164, 0.7542], ["O", 0.5825, 0.5807, 0.7535], ["O", 0.9818, 0.6438, 0.8543], ["Ho", 0.1336, 0.0576, 0.6691], ["O", 0.2613, 0.4031, 0.872], ["P", 0.9525, 0.6951, 0.6557], ["O", 0.4619, 0.468, 0.6396], ["Ho", 0.024, 0.544, 0.7093], ["O", 0.7933, 0.5747, 0.8917], ["O", 0.3544, 0.3787, 0.9193], ["O", 0.9116, 0.5673, 0.6743], ["Ho", 0.3277, 0.2376, 0.8795], ["O", 0.0207, 0.8305, 0.6724], ["Ho", 0.7979, 0.7742, 0.895], ["P", 0.7975, 0.2256, 0.741], ["O", 0.4305, 0.9999, 0.6997], ["O", 0.4601, 0.2377, 0.9203], ["O", 0.6416, 0.883, 0.9612], ["Ho", 0.4428, 0.0164, 0.9165], ["O", 0.2871, 0.971, 0.8828], ["O", 0.2538, 0.0708, 0.7073], ["O", 0.7089, 0.6654, 0.7049], ["O", 0.3138, 0.3363, 0.6796], ["Ho", 0.395, 0.6719, 0.8144], ["P", 0.7097, 0.6123, 0.7331], ["P", 0.2473, 0.2849, 0.7774], ["O", 0.1837, 0.5238, 0.919], ["Ho", 0.7994, 0.2304, 0.8786], ["O", 0.8878, 0.3501, 0.9184], ["P", 0.9846, 0.2237, 0.6602], ["P", 0.427, 0.3414, 0.6599], ["O", 0.3507, 0.986, 0.7491], ["O", 0.599, 0.6951, 0.9257], ["O", 0.0327, 0.7335, 0.7275], ["O", 0.9255, 0.3661, 0.7363], ["O", 0.0088, 0.4573, 0.7942], ["O", 0.4498, 0.0116, 0.9621], ["O", 0.6687, 0.1466, 0.921]]}, "definitions": "The barrier for holes is the channel's valence edge less the insulator's, and that for electrons is the insulator's conduction edge less the channel's. By our own rule, the glass's valence edge passes over one filled level for every 20 anions, which in oxides usually puts it 0.2 to 0.7 eV under the highest, and with nitrogen can put it further. Its conduction edge passes over up to as many empty levels that are spread over fewer than ten atoms.", "run_times": ["r²SCAN and HSE06 on the channel's crystal in our DFT code (4 atoms): 11 s on 16 vCPUs (Intel Xeon).", "melt, quench and vibrations of the glass with PET-MAD, 6 runs (105 atoms): 837 to 3,979 s each on 4 vCPUs (AMD EPYC, Intel Xeon).", "r²SCAN relaxation of the glass in our DFT code, 6 runs (105 atoms): 219 to 714 s each on 16 vCPUs (Intel Xeon).", "levels of the glass in our DFT code, once with HSE06 and twice with dielectric-dependent PBE0, 6 runs (105 atoms): 305 to 453 s each on 16 vCPUs (Intel Xeon).", "melt and quench of the insulator on the channel with PET-MAD, 10 runs (289 atoms): 990 to 1,743 s each on 16 vCPUs (AMD EPYC, Intel Xeon).", "r²SCAN relaxation of the stack in our DFT code, 10 runs (379 atoms): 553 to 1,644 s each on 16 vCPUs (Intel Xeon)."]}